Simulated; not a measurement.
{"material": "amorphous Ta₇₇La₂₃ oxide", "family": "optical oxide films and glasses", "design": {"base": "Ta", "second": "La", "second_percent": 23, "third": null, "third_percent": 0, "fourth": null, "fourth_percent": 0}, "nominal_atomic_percent": {"La": 7.03, "O": 69.42, "Ta": 23.55}, "method": "The learned potential PET-MAD-S 1.6 cooled 6 melts of about 98 atoms (starting temperature 4100 to 4500 K) at 91 to 99 K/ps, with its pressure corrected to DFT's, to 45% of their starting temperature, and then to 300 K in a few ps. r²SCAN+rVV10 then relaxed each glass's atoms and volume at 0 K. Springs kept the hot anions from pairing. So fast a quench leaves more disorder than a real glass has, and the composition may really crystallise or unmix. VASP then calculated the cells in r²SCAN+rVV10 at one k-point, without spin. A learned potential proposes how the ions follow a strain or a field, and directions in which it slides are pinned. That can leave one cell's modulus a fifth too high. The moduli are Voigt's averages, an upper bound. Neighbours are counted within 1.32 times the cation's usual distance to its three nearest anions, and their means are over the cations. The mean bond length averages each kind of bond's median. The formation energy is from the elements' crystals and molecules, with no correction. The electrons' responses are plain r²SCAN's. The spectrum is of independent electrons on a finer mesh, with the empty bands raised by HSE06's shift. Tauc's line is fitted where α is 30,000 to 200,000 per cm, and no gap is given where it ends well below the cells' lowest transitions. The index is at 633 nm, from ε∞ in a finite field, with that spectrum's dispersion.", "check_against_measurements": {"summary": "Against measurements on dense films and bulk glasses of oxides and oxynitrides, this method's mean error, and its root-mean-square error in a change, were: density 1% low and 5% (45 cases); Young's modulus 18% low and 21% (29 cases); index 1% high and 3% (34 cases); dielectric constant κ 3% low and 37% (76 cases); Tauc gap 13% low and 23% (31 cases, and 1 with no value). Over amorphous materials of all sorts, they were 1% high and 2% for 50 bond lengths, and 1% high and 13% for 53 coordination numbers. No formation energy or thermal conductivity was compared.", "properties": {"density": {"bar": "met", "least_change_taken_as_resolved": "12%"}, "Young's modulus": {"bar": "missed, with an error in a change of 21% (23% among films), against a bar of 11% and 64% for predicting no change", "least_change_taken_as_resolved": "26%"}, "refractive index": {"bar": "missed, with an error in a change of 4.1% among films, against a bar of 3.5% and 19% for predicting no change", "least_change_taken_as_resolved": "7%"}, "dielectric constant κ": {"bar": "missed, with an error in a change of 37% (45% among films), against a bar of 15% and 90% for predicting no change", "least_change_taken_as_resolved": "57%"}, "Tauc gap": {"bar": "missed, with an error in a change of 23%, against a bar of 9% and 39% for predicting no change", "least_change_taken_as_resolved": "26%"}, "mean bond length": {"bar": "missed, with an error in a change of 2.7% among films, against a bar of 2% and 22% for predicting no change", "least_change_taken_as_resolved": "4%"}, "mean coordination number": {"bar": "missed, with an error in a change of 13% (15% among films), against a bar of 10% and 69% for predicting no change", "least_change_taken_as_resolved": "17%"}}}, "density_g_per_cm3": {"mean": 7.405, "standard_error": 0.112, "cells": 6}, "youngs_modulus_gpa": {"mean": 85.123, "standard_error": 5.413, "cells": 6}, "refractive_index": {"mean": 2.093, "standard_error": 0.025, "cells": 4}, "static_dielectric_constant": {"mean": 20.337, "standard_error": 1.21, "cells": 4}, "tauc_gap_ev": {"mean": 4.78, "standard_error": 0.07, "cells": 4}, "mean_coordination": {"mean": 6.156, "standard_error": 0.065, "cells": 6}, "mean_bond_length_angstrom": {"mean": 2.125, "standard_error": 0.005, "cells": 6}, "formation_energy_ev_per_atom": {"mean": -3.214, "standard_error": 0.008, "cells": 6}, "neighbours": {"La": {"O": {"number": 7.619, "median_distance_angstrom": 2.513}}, "O": {"La": {"number": 0.784, "median_distance_angstrom": 2.513}, "Ta": {"number": 1.931, "median_distance_angstrom": 1.967}}, "Ta": {"O": {"number": 5.71, "median_distance_angstrom": 1.967}}}, "spectrum": {"note": "Near and below the gap it includes the defect states that so fast a quench leaves.", "photon_energy_ev": [3.8, 4.3, 4.8, 5.3, 5.8, 6.3, 6.8, 7.3, 7.8], "epsilon_2": [0.0, 0.0, 0.058, 0.63, 2.385, 4.224, 5.261, 5.431, 5.037]}, "notes_on_the_results": {"remarks": ["HSE06's highest filled and lowest empty levels at Γ, which may be a defect's, lie 4.30, 4.77, 5.07, 4.64 eV apart in the cells. It puts the six levels on each side of the gap 1.06 eV further apart, on average, than r²SCAN does.", "Tauc's line is fitted to the cells' mean r²SCAN spectrum of independent electrons, raised by that much, where α is 30,000 to 200,000 cm⁻¹. α first reaches 10,000 cm⁻¹ at 4.95 eV and 100,000 cm⁻¹ at 5.45 eV.", "The cells' own indices are 2.041, 2.120, 2.062, 2.146, and those cells' mean density is 7.496 g/cm³."]}, "run_times": ["melt and quench on the learned potential PET-MAD-S 1.6 (with VASP's single points, to correct its pressure), 6 runs (98 atoms): 5,559 to 6,025 s each on 4 vCPUs (AMD EPYC).", "r²SCAN+rVV10 relaxation in VASP, 6 runs (98 atoms): 1,122 to 6,409 s each on 16 vCPUs (AMD EPYC).", "r²SCAN response to a field in VASP, 4 runs (98 atoms): 1,746 to 3,825 s each on 16 vCPUs (AMD EPYC, Intel Xeon).", "r²SCAN+rVV10 force constants in VASP, 4 runs (98 atoms): 890 to 1,407 s each on 16 vCPUs (AMD EPYC, Intel Xeon).", "r²SCAN+rVV10 elastic constants in VASP, 6 runs (98 atoms): 1,095 to 2,349 s each on 16 vCPUs (AMD EPYC, Intel Xeon).", "HSE06 levels in VASP, 4 runs (98 atoms): 413 to 500 s each on 16 vCPUs (AMD EPYC).", "r²SCAN optical spectrum in VASP, 4 runs (98 atoms): 1,024 to 1,294 s each on 16 vCPUs (AMD EPYC)."]}